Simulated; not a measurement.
{"formula": "Mg4Sb2O9", "space_group": "P-3c1", "property": "point defect", "of": {"defect": "interstitial O"}, "method": {"name": "r²SCAN supercell at one k-point, searched from several starting structures in PBEsol, relaxed in VASP, given its energies by single points in our DFT code, corrected for its size, and set against HSE06's band edges", "program": "VASP 6.6.1 for the supercells' structures, with our DFT code for their energies, our DFT code for the band edges and the permittivity, and pydefect 0.10.1 for the correction", "known_error": "This sort of defect wasn't checked systematically, but donors' levels deeper than 0.1 eV were 0.4 eV from measured ones on average, and anion vacancies' 0.6 eV; formation energies were 0.5 eV off for Schottky and Frenkel pairs, nearly all in halides, and a like calculation of neutral oxygen vacancies was 0.8 eV off. All those tests but the oxygen vacancies' had VASP's energies for the supercells, and not our DFT code's. The cells weren't relaxed again in our DFT code, which would usually change the energies only slightly. A capture's relaxation and emission peak are more sensitive to that."}, "notes": ["Charges from +2 to −2 were calculated, in a supercell of 120 atoms whose images lie 10.3 Å apart. There, at one mean-value k-point, away from Γ, VASP relaxed 19 defect structures with PBEsol, and then, with r²SCAN, the best at each charge that the defect held. A relaxation stops, often at its first step in the second functional, once it is predicted to gain under 4 meV more in the first or 8 meV in the second, and that gain is counted. One that runs out of steps may have up to 50 meV left. The size correction (after Kumagai and Oba) uses a static permittivity of 8.3 to 11.1 by axis.", "O₂ is taken as no richer than at 1000 K and 1 bar, and all else is at 0 K.", "The remaining notes are on the crystal's structure and ground state.", "The gap in r²SCAN is typically 20 to 30% too narrow, by our tests."], "caution": "Some of these results are doubtful; see the notes after them.", "values": {"host_band_gap_eV": 4.82, "stable_charges": [2, 1, 0, -2], "transition_levels": [{"charges": "+2/+1", "above_valence_band_eV": 0.67, "below_conduction_band_eV": 4.15}, {"charges": "+1/0", "above_valence_band_eV": 1.07, "below_conduction_band_eV": 3.75}, {"charges": "0/-2", "above_valence_band_eV": 3.72, "below_conduction_band_eV": 1.1}], "formation_energy_with_fermi_level_at_valence_band_top_eV": {"+2": 1.56, "+1": 2.24, "0": 3.31, "-1": 7.39, "-2": 10.75}, "formation_energy_with_fermi_level_in_mid_gap_eV": 3.31, "growth_for_these_energies": {"favours_the_defect": "most", "chemical_potentials_from_elements_at_0_K_eV": {"O": -1.1}, "in_equilibrium_with": ["O₂ gas at 1000 K and 1 bar"]}, "opposite_growth": {"chemical_potentials_from_elements_at_0_K_eV": {"O": -2.21}, "in_equilibrium_with": ["solid MgO from the Materials Project", "solid MgSb₂O₄ from the Materials Project"], "adds_to_formation_energy_eV": 1.1}, "unpaired_electrons": {"+2": 2, "+1": 1, "0": 0, "-2": 0}, "capture_of_a_carrier": {"charge_before": -2, "captures": "hole", "zero_phonon_line_eV": 3.36, "relaxation_energy_eV": 1.39, "mean_phonon_energy_meV": 43, "huang_rhys_factor": 32.4, "classical_barrier_to_nonradiative_capture_eV": 0.7, "emission_peak_if_radiative_eV": 1.97, "emission_width_at_300_K_eV": 0.7}}, "structure": {"cell": {"a": 5.169, "c": 13.962}, "sites": [["Mg", "4d", "1/3", "2/3", 0.0175], ["Mg", "4d", "1/3", "2/3", 0.3131], ["Sb", "4c", 0, 0, 0.1441], ["O", "6f", 0.2864, 0, 0.25], ["O", "12g", 0.0288, 0.3525, 0.9144]], "relaxed_in": "r²SCAN", "starting_structure": "a calculated one from the Alexandria database"}, "ground_state": {"method": "r²SCAN", "program": "our DFT code", "energy_above_hull_meV_per_atom": 0, "magnetic_order": "none"}, "notes_on_the_results": {"notes": ["Aligned by the mean electrostatic potential, HSE06's valence-band top lies 0.87 eV below r²SCAN's, and its conduction-band bottom 0.27 eV above r²SCAN's, whose gap is 3.68 eV with the supercell's settings. These values leave out spin–orbit coupling, which hardly changes the ground state's gap. Unless it is said below, a deep level stays put while those edges move, so its depth changes by that edge's shift.", "The formation energies and levels are from single points in our DFT code with r²SCAN, at the same k-point, on the structures that VASP relaxed: the perfect cell's and the defect's at charges of +2, +1, 0, −1 and −2, and also as the trapped hole distorts it. The elements' energies are our DFT code's too, as the chemical potentials are. The structures, the spins, the orbitals that decide which states count and the relaxation that follows a capture are VASP's. So are r²SCAN's own gap and band edges above, and the energy by which the perfect crystal traps a carrier, which therefore compares only roughly with the energies here.", "The level (0/−2) takes more than one electron at once (negative U), and there the charge −1 lies 0.36 eV higher.", "At a charge of −2, it has 2 Sb at 2.01 to 2.06 Å, 2 Mg at 2.13 to 2.16 Å and 3 O at 2.30 to 2.41 Å, and one O atom has moved 1.0 Å away from it. At a charge of 0, it has 1 O at 1.51 Å, and one O atom has moved 0.8 Å away from it. At a charge of +1, with one unpaired electron and 69% of the atoms' spin on three O, it has 1 O at 1.42 Å, and one O atom has moved 0.8 Å away from it. At a charge of +2, with two unpaired electrons and 80% of the atoms' spin on four O, it has 1 O at 1.39 Å, and one O atom has moved 0.9 Å away from it.", "From its element at 0 K, whatever else that would form, it costs 1.10 eV less.", "At a charge of −2 the defect can capture a hole from the valence-band top, which frees 3.36 eV. The atoms then move, by 3.1 amu^½ Å in mass-weighted distance, and give 1.39 eV to phonons, so the emission peaks at 1.97 eV. Of that relaxation, 0.25 eV is the correction for the cell's size, mostly for the ions' polarisation beyond it. The motion and its forces are only those within the cell. By the forces that set off that motion, the phonons' mean energy is 43 meV, and so the Huang–Rhys factor is 32. That makes the band 0.58 eV wide at half its height in the cold, and 0.70 eV at 300 K. The two states' parabolas cross 0.70 eV up, which is the classical barrier to capture without light. Any error in HSE06's gap passes into these energies. This capture is at the level (−1/−2), 3.36 eV above the valence-band top and 1.46 eV below the conduction-band bottom. That isn't among the levels above, since the state at a charge of −1 misses being stable by 0.36 eV where it comes nearest. In that state, with one unpaired electron and 82% of the atoms' spin on two O, it has 2 Mg at 2.03 to 2.39 Å, 2 Sb at 2.03 to 2.34 Å and 2 O at 2.05 to 2.21 Å, and one O atom has moved 0.9 Å away from it. Stiff modes rule the phonons' mean energy, so the Huang–Rhys factor is a lower bound. The hole is taken from its band's edge, though by this method it first traps itself in this crystal, by 0.73 eV, which would lower the zero-phonon line by as much. In our tests in GaN, this method's emission peaks were 0.15 to 0.9 eV too low.", "The level (+2/+1) lies inside r²SCAN's own valence band, and would leave the gap if it moved with that edge to HSE06's. By this method, the last hole at a charge of +2 is bound hardly more deeply, if at all, than one that traps itself in the perfect crystal, which gains 0.73 eV with its self-interaction avoided. So it may belong or pass to the host, and that charge may not be stable. Each charge's spin was chosen at a k-point that splits degenerate levels, and in PBEsol unless another came close there, so a higher one may be the true one. Only its likeliest places were calculated, so a lower one may have been missed. Only the nearest neighbours are listed, so longer bonds may be left out. HSE06 often makes so wide a gap too narrow, by a few tenths of an eV or, in the widest, by over 2 eV, so levels may lie further from one edge or both than is given, and one just inside the true gap may be missed. The edges' error also passes into the formation energies of charged states, and of those with a shallow or localised carrier."]}, "run_times": {"this_property": ["Our DFT code, HSE06 single point (30 atoms, 36 k-points): 46 s on 16 vCPUs (AMD EPYC).", "Our DFT code, r²SCAN single point with band energies (30 atoms, 72 k-points, bands at 4 k-points): 16 s on 4 vCPUs (AMD EPYC).", "Our DFT code, r²SCAN DFPT Γ-point phonons, permittivity and Born charges with their ground state (30 atoms, 36 k-points, further k-points of its own for the field's response): 64 s on 16 vCPUs (AMD EPYC).", "pydefect, finite-size charge corrections, 26 runs: 2 to 5 s each on 4 vCPUs, summing to 76 s.", "Our DFT code, r²SCAN single point, 7 runs (1 k-point): from 36 s (121 atoms, charged cell) to 2.8 min (120 atoms) on 4 vCPUs (Intel Xeon), summing to 9.9 min.", "Our DFT code, r²SCAN single point with band energies (30 atoms, 72 k-points, bands at 14 k-points): 28 s on 4 vCPUs (Intel Xeon).", "Its runs, timed or not, include those on the perfect crystal, and any on an element, but not those behind its hull of competing phases."]}}